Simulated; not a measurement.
{"series": "the step X–H + H′₂ → X–H′ + HH′ (X is the site's own atom), at the dangling bonds in a stack of amorphous Al₂O₃ on monolayer MoS₂", "what_changes": "the site", "about": "These values are gathered from the members' own records, and the series may have further members that aren't given here. A pair of members is compared in the methods that have both. The methods disagree on it if two put it in opposite orders, each by more than any stated margin, and it's otherwise too close to tell if one is within that margin. Signs are counted likewise. A percentage is null where the mean size is within the margin. Agreement between methods doesn't show that they're right.", "quantities": [{"quantity": "the barrier from the start, in eV", "methods_and_checks": ["Plane-wave PAW DFT, with waves that fade out about a cutoff of 510 eV and end at 561, the one k-point (¼, ¼, ¼) and 0.01 eV of Gaussian smearing. A learned potential proposed each route, and r²SCAN and HSE06 each relaxed its ends and its elastic band, unless a member's note says otherwise. The other hybrids are single points on HSE06's path, and the other functionals on r²SCAN's. Each member has its own lowest route, so the partner atoms can differ, as well as what the series changes. A route has a start and an end. Each is this route's own local minimum, with the reactants or the products side by side, and their lowest form can lie well under it. In this stack r²SCAN has rVV10 and HSE06 has D3(BJ), and the others have no dispersion. Against 10 measured activation energies of H₂'s reaction with dangling bonds and of the H's loss, with zero-point terms, HSE06 was 0.35 eV off on average (16% of their size). That missed our marks, but beat predicting no change between like cases. The others' mean misses were: HISS 0.36 eV (17%), r²SCAN 0.39 eV (18%). At the Si and Ge of a channel, its barriers counted from H₂ in the gas were on average 0.33 eV too low (21%), and its energies to free an H atom 0.48 eV too high (18%). Some of the measured barriers count from H₂ dissolved in the oxide, which could move that first error by 0.1 eV (6%) either way. Those are all in Si, SiGe, SiC or SiO₂, and no other material's, passivant's or step's energy was checked. On amorphous Al₂O₃ on monolayer MoS₂: The disorder of so small a cell leaves a built-in field of about 0.4 V/nm in the film, in HSE06, which shifts its levels with depth."], "members": [{"member": "a dangling bond on O, backed by one Al, at H207, 0.9 Å into the amorphous Al₂O₃ from interface 2, monolayer MoS₂ over amorphous Al₂O₃", "HSE06": 1.72, "HISS": 1.79, "r²SCAN": 1.77, "RPBE": 1.74}, {"member": "a dangling bond on O, backed by two Al, at H203, 1.7 Å into the amorphous Al₂O₃ from interface 1, monolayer MoS₂ under amorphous Al₂O₃", "note": "In HSE06 and r²SCAN the program warned that an end may lie above its minimum, which would make the barrier from it too low. In HSE06 the path dips at least 0.10 eV under its start on that side of the top, so the barrier from that dip is higher. In r²SCAN the path passes a well of at least 0.22 eV, so it is more than one step, and only one of its tops was climbed. In r²SCAN the path dips at least 0.16 eV under its start on that side of the top, so the barrier from that dip is higher. The two paths differ in whether Al64–O137, Al49–O129 and Al99–O135 change, so some of the functionals' spread may come from that.", "HSE06": 1.0, "HISS": 1.15, "r²SCAN": 0.98, "RPBE": 0.98}, {"member": "a dangling bond on O, backed by two Al, at H205, 1.6 Å into the amorphous Al₂O₃ from interface 1, monolayer MoS₂ under amorphous Al₂O₃", "note": "In HSE06 and r²SCAN the program warned that an end may lie above its minimum, which would make the barrier from it too low. In HSE06 the path dips at least 0.05 eV under its start on that side of the top, so the barrier from that dip is higher. In r²SCAN the path passes a well of at least 0.74 eV, so it is more than one step, and only one of its tops was climbed. In r²SCAN the path dips at least 0.10 eV under its start on that side of the top, so the barrier from that dip is higher.", "HSE06": 1.57, "HISS": 1.67, "r²SCAN": 1.51, "RPBE": 1.48}], "agreement": {"margin": 0.05, "all methods": {"on_each_member's_sign": {"agree": 3, "disagree": 0}, "on_each_pair's_order": {"agree": 3, "disagree": 0}}, "HISS against HSE06": {"on_each_member's_sign": {"agree": 3, "disagree": 0}, "on_each_pair's_order": {"agree": 3, "disagree": 0}, "mean_difference": 0.107, "mean_absolute_difference_as_percent_of_the_mean_size": 7.5, "mean_absolute_difference_in_changes_between_members_as_percent_of_their_mean_size": 11.1}, "r²SCAN against HSE06": {"on_each_member's_sign": {"agree": 3, "disagree": 0}, "on_each_pair's_order": {"agree": 3, "disagree": 0}, "mean_difference": -0.01, "mean_absolute_difference_as_percent_of_the_mean_size": 3.0, "mean_absolute_difference_in_changes_between_members_as_percent_of_their_mean_size": 15.3}, "RPBE against HSE06": {"on_each_member's_sign": {"agree": 3, "disagree": 0}, "on_each_pair's_order": {"agree": 3, "disagree": 0}, "mean_difference": -0.03, "mean_absolute_difference_as_percent_of_the_mean_size": 3.0, "mean_absolute_difference_in_changes_between_members_as_percent_of_their_mean_size": 15.3}}}, {"quantity": "the reverse barrier, in eV", "methods_and_checks": ["Plane-wave PAW DFT, with waves that fade out about a cutoff of 510 eV and end at 561, the one k-point (¼, ¼, ¼) and 0.01 eV of Gaussian smearing. A learned potential proposed each route, and r²SCAN and HSE06 each relaxed its ends and its elastic band, unless a member's note says otherwise. The other hybrids are single points on HSE06's path, and the other functionals on r²SCAN's. Each member has its own lowest route, so the partner atoms can differ, as well as what the series changes. A route has a start and an end. Each is this route's own local minimum, with the reactants or the products side by side, and their lowest form can lie well under it. In this stack r²SCAN has rVV10 and HSE06 has D3(BJ), and the others have no dispersion. Against 10 measured activation energies of H₂'s reaction with dangling bonds and of the H's loss, with zero-point terms, HSE06 was 0.35 eV off on average (16% of their size). That missed our marks, but beat predicting no change between like cases. The others' mean misses were: HISS 0.36 eV (17%), r²SCAN 0.39 eV (18%). At the Si and Ge of a channel, its barriers counted from H₂ in the gas were on average 0.33 eV too low (21%), and its energies to free an H atom 0.48 eV too high (18%). Some of the measured barriers count from H₂ dissolved in the oxide, which could move that first error by 0.1 eV (6%) either way. Those are all in Si, SiGe, SiC or SiO₂, and no other material's, passivant's or step's energy was checked. On amorphous Al₂O₃ on monolayer MoS₂: The disorder of so small a cell leaves a built-in field of about 0.4 V/nm in the film, in HSE06, which shifts its levels with depth."], "members": [{"member": "a dangling bond on O, backed by one Al, at H207, 0.9 Å into the amorphous Al₂O₃ from interface 2, monolayer MoS₂ over amorphous Al₂O₃", "HSE06": 1.72, "HISS": 1.79, "r²SCAN": 1.77, "RPBE": 1.74}, {"member": "a dangling bond on O, backed by two Al, at H203, 1.7 Å into the amorphous Al₂O₃ from interface 1, monolayer MoS₂ under amorphous Al₂O₃", "note": "In HSE06 and r²SCAN the program warned that an end may lie above its minimum, which would make the barrier from it too low. In HSE06 the path dips at least 0.10 eV under its start on that side of the top, so the barrier from that dip is higher. In r²SCAN the path passes a well of at least 0.22 eV, so it is more than one step, and only one of its tops was climbed. In r²SCAN the path dips at least 0.16 eV under its start on that side of the top, so the barrier from that dip is higher. The two paths differ in whether Al64–O137, Al49–O129 and Al99–O135 change, so some of the functionals' spread may come from that.", "HSE06": 1.14, "HISS": 1.27, "r²SCAN": 1.15, "RPBE": 1.05}, {"member": "a dangling bond on O, backed by two Al, at H205, 1.6 Å into the amorphous Al₂O₃ from interface 1, monolayer MoS₂ under amorphous Al₂O₃", "note": "In HSE06 and r²SCAN the program warned that an end may lie above its minimum, which would make the barrier from it too low. In HSE06 the path dips at least 0.05 eV under its start on that side of the top, so the barrier from that dip is higher. In r²SCAN the path passes a well of at least 0.74 eV, so it is more than one step, and only one of its tops was climbed. In r²SCAN the path dips at least 0.10 eV under its start on that side of the top, so the barrier from that dip is higher.", "HSE06": 1.57, "HISS": 1.67, "r²SCAN": 1.52, "RPBE": 1.48}], "agreement": {"margin": 0.05, "all methods": {"on_each_member's_sign": {"agree": 3, "disagree": 0}, "on_each_pair's_order": {"agree": 3, "disagree": 0}}, "HISS against HSE06": {"on_each_member's_sign": {"agree": 3, "disagree": 0}, "on_each_pair's_order": {"agree": 3, "disagree": 0}, "mean_difference": 0.1, "mean_absolute_difference_as_percent_of_the_mean_size": 6.8, "mean_absolute_difference_in_changes_between_members_as_percent_of_their_mean_size": 10.3}, "r²SCAN against HSE06": {"on_each_member's_sign": {"agree": 3, "disagree": 0}, "on_each_pair's_order": {"agree": 3, "disagree": 0}, "mean_difference": 0.00333, "mean_absolute_difference_as_percent_of_the_mean_size": 2.5, "mean_absolute_difference_in_changes_between_members_as_percent_of_their_mean_size": 17.2}, "RPBE against HSE06": {"on_each_member's_sign": {"agree": 3, "disagree": 0}, "on_each_pair's_order": {"agree": 3, "disagree": 0}, "mean_difference": -0.0533, "mean_absolute_difference_as_percent_of_the_mean_size": 4.5, "mean_absolute_difference_in_changes_between_members_as_percent_of_their_mean_size": 19.0}}}, {"quantity": "the reaction energy, in eV", "methods_and_checks": ["Plane-wave PAW DFT, with waves that fade out about a cutoff of 510 eV and end at 561, the one k-point (¼, ¼, ¼) and 0.01 eV of Gaussian smearing. A learned potential proposed each route, and r²SCAN and HSE06 each relaxed its ends and its elastic band, unless a member's note says otherwise. The other hybrids are single points on HSE06's path, and the other functionals on r²SCAN's. Each member has its own lowest route, so the partner atoms can differ, as well as what the series changes. A route has a start and an end. Each is this route's own local minimum, with the reactants or the products side by side, and their lowest form can lie well under it. In this stack r²SCAN has rVV10 and HSE06 has D3(BJ), and the others have no dispersion. Against 10 measured activation energies of H₂'s reaction with dangling bonds and of the H's loss, with zero-point terms, HSE06 was 0.35 eV off on average (16% of their size). That missed our marks, but beat predicting no change between like cases. The others' mean misses were: HISS 0.36 eV (17%), r²SCAN 0.39 eV (18%). At the Si and Ge of a channel, its barriers counted from H₂ in the gas were on average 0.33 eV too low (21%), and its energies to free an H atom 0.48 eV too high (18%). Some of the measured barriers count from H₂ dissolved in the oxide, which could move that first error by 0.1 eV (6%) either way. Those are all in Si, SiGe, SiC or SiO₂, and no other material's, passivant's or step's energy was checked. On amorphous Al₂O₃ on monolayer MoS₂: The disorder of so small a cell leaves a built-in field of about 0.4 V/nm in the film, in HSE06, which shifts its levels with depth."], "members": [{"member": "a dangling bond on O, backed by one Al, at H207, 0.9 Å into the amorphous Al₂O₃ from interface 2, monolayer MoS₂ over amorphous Al₂O₃", "HSE06": 0.0, "HISS": 0.0, "r²SCAN": 0.0, "RPBE": -0.01}, {"member": "a dangling bond on O, backed by two Al, at H203, 1.7 Å into the amorphous Al₂O₃ from interface 1, monolayer MoS₂ under amorphous Al₂O₃", "note": "In HSE06 and r²SCAN the program warned that an end may lie above its minimum, which would make the barrier from it too low. In HSE06 the path dips at least 0.10 eV under its start on that side of the top, so the barrier from that dip is higher. In r²SCAN the path passes a well of at least 0.22 eV, so it is more than one step, and only one of its tops was climbed. In r²SCAN the path dips at least 0.16 eV under its start on that side of the top, so the barrier from that dip is higher. The two paths differ in whether Al64–O137, Al49–O129 and Al99–O135 change, so some of the functionals' spread may come from that.", "HSE06": -0.14, "HISS": -0.11, "r²SCAN": -0.17, "RPBE": -0.07}, {"member": "a dangling bond on O, backed by two Al, at H205, 1.6 Å into the amorphous Al₂O₃ from interface 1, monolayer MoS₂ under amorphous Al₂O₃", "note": "In HSE06 and r²SCAN the program warned that an end may lie above its minimum, which would make the barrier from it too low. In HSE06 the path dips at least 0.05 eV under its start on that side of the top, so the barrier from that dip is higher. In r²SCAN the path passes a well of at least 0.74 eV, so it is more than one step, and only one of its tops was climbed. In r²SCAN the path dips at least 0.10 eV under its start on that side of the top, so the barrier from that dip is higher.", "HSE06": 0.0, "HISS": 0.0, "r²SCAN": 0.0, "RPBE": 0.01}], "agreement": {"margin": 0.05, "all methods": {"on_each_member's_sign": {"agree": 1, "disagree": 0, "too_close_to_tell": 2}, "on_each_pair's_order": {"agree": 2, "disagree": 0, "too_close_to_tell": 1}}, "HISS against HSE06": {"on_each_member's_sign": {"agree": 1, "disagree": 0, "too_close_to_tell": 2}, "on_each_pair's_order": {"agree": 2, "disagree": 0, "too_close_to_tell": 1}, "mean_difference": 0.01, "mean_absolute_difference_as_percent_of_the_mean_size": null, "mean_absolute_difference_in_changes_between_members_as_percent_of_their_mean_size": 21.4}, "r²SCAN against HSE06": {"on_each_member's_sign": {"agree": 1, "disagree": 0, "too_close_to_tell": 2}, "on_each_pair's_order": {"agree": 2, "disagree": 0, "too_close_to_tell": 1}, "mean_difference": -0.01, "mean_absolute_difference_as_percent_of_the_mean_size": null, "mean_absolute_difference_in_changes_between_members_as_percent_of_their_mean_size": 21.4}, "RPBE against HSE06": {"on_each_member's_sign": {"agree": 1, "disagree": 0, "too_close_to_tell": 2}, "on_each_pair's_order": {"agree": 2, "disagree": 0, "too_close_to_tell": 1}, "mean_difference": 0.0233, "mean_absolute_difference_as_percent_of_the_mean_size": null, "mean_absolute_difference_in_changes_between_members_as_percent_of_their_mean_size": 57.1}}}, {"quantity": "the top's height over the separated reactants, with the site neutral, any molecule in the gas and any carrier at the band edge of monolayer MoS₂, in eV", "methods_and_checks": ["Plane-wave PAW DFT, with waves that fade out about a cutoff of 510 eV and end at 561, the one k-point (¼, ¼, ¼) and 0.01 eV of Gaussian smearing. A learned potential proposed each route, and r²SCAN and HSE06 each relaxed its ends and its elastic band, unless a member's note says otherwise. The other hybrids are single points on HSE06's path, and the other functionals on r²SCAN's. Each member has its own lowest route, so the partner atoms can differ, as well as what the series changes. A route has a start and an end. Each is this route's own local minimum, with the reactants or the products side by side, and their lowest form can lie well under it. In this stack r²SCAN has rVV10 and HSE06 has D3(BJ), and the others have no dispersion. Against 10 measured activation energies of H₂'s reaction with dangling bonds and of the H's loss, with zero-point terms, HSE06 was 0.35 eV off on average (16% of their size). That missed our marks, but beat predicting no change between like cases. The others' mean misses were: HISS 0.36 eV (17%), r²SCAN 0.39 eV (18%). At the Si and Ge of a channel, its barriers counted from H₂ in the gas were on average 0.33 eV too low (21%), and its energies to free an H atom 0.48 eV too high (18%). Some of the measured barriers count from H₂ dissolved in the oxide, which could move that first error by 0.1 eV (6%) either way. Those are all in Si, SiGe, SiC or SiO₂, and no other material's, passivant's or step's energy was checked. On amorphous Al₂O₃ on monolayer MoS₂: The disorder of so small a cell leaves a built-in field of about 0.4 V/nm in the film, in HSE06, which shifts its levels with depth."], "members": [{"member": "a dangling bond on O, backed by one Al, at H207, 0.9 Å into the amorphous Al₂O₃ from interface 2, monolayer MoS₂ over amorphous Al₂O₃", "HSE06": 1.69, "HISS": 1.96, "r²SCAN": 1.81, "RPBE": 2.26}, {"member": "a dangling bond on O, backed by two Al, at H203, 1.7 Å into the amorphous Al₂O₃ from interface 1, monolayer MoS₂ under amorphous Al₂O₃", "note": "In HSE06 and r²SCAN the program warned that an end may lie above its minimum, which would make the barrier from it too low. In HSE06 the path dips at least 0.10 eV under its start on that side of the top, so the barrier from that dip is higher. In r²SCAN the path passes a well of at least 0.22 eV, so it is more than one step, and only one of its tops was climbed. In r²SCAN the path dips at least 0.16 eV under its start on that side of the top, so the barrier from that dip is higher. The two paths differ in whether Al64–O137, Al49–O129 and Al99–O135 change, so some of the functionals' spread may come from that.", "HSE06": 1.11, "HISS": 1.4, "r²SCAN": 1.14, "RPBE": 1.49}, {"member": "a dangling bond on O, backed by two Al, at H205, 1.6 Å into the amorphous Al₂O₃ from interface 1, monolayer MoS₂ under amorphous Al₂O₃", "note": "In HSE06 and r²SCAN the program warned that an end may lie above its minimum, which would make the barrier from it too low. In HSE06 the path dips at least 0.05 eV under its start on that side of the top, so the barrier from that dip is higher. In r²SCAN the path passes a well of at least 0.74 eV, so it is more than one step, and only one of its tops was climbed. In r²SCAN the path dips at least 0.10 eV under its start on that side of the top, so the barrier from that dip is higher.", "HSE06": 1.41, "HISS": 1.69, "r²SCAN": 1.39, "RPBE": 1.71}], "agreement": {"margin": 0.05, "all methods": {"on_each_member's_sign": {"agree": 3, "disagree": 0}, "on_each_pair's_order": {"agree": 3, "disagree": 0}}, "HISS against HSE06": {"on_each_member's_sign": {"agree": 3, "disagree": 0}, "on_each_pair's_order": {"agree": 3, "disagree": 0}, "mean_difference": 0.28, "mean_absolute_difference_as_percent_of_the_mean_size": 20.0, "mean_absolute_difference_in_changes_between_members_as_percent_of_their_mean_size": 3.4}, "r²SCAN against HSE06": {"on_each_member's_sign": {"agree": 3, "disagree": 0}, "on_each_pair's_order": {"agree": 3, "disagree": 0}, "mean_difference": 0.0433, "mean_absolute_difference_as_percent_of_the_mean_size": 4.0, "mean_absolute_difference_in_changes_between_members_as_percent_of_their_mean_size": 24.1}, "RPBE against HSE06": {"on_each_member's_sign": {"agree": 3, "disagree": 0}, "on_each_pair's_order": {"agree": 3, "disagree": 0}, "mean_difference": 0.417, "mean_absolute_difference_as_percent_of_the_mean_size": 29.7, "mean_absolute_difference_in_changes_between_members_as_percent_of_their_mean_size": 46.6}}}]}